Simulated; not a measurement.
{"formula": "LiSmEu2O4", "space_group": "Pnma", "property": "band gap", "method": {"name": "HSE06, without phonons or spin–orbit coupling", "program": "our DFT code", "known_error": "In our tests on three rock-salt chalcogenides of divalent europium, HSE06's gap was 1 to 1.5 eV narrower than the measured one, and we have no test on its other compounds."}, "notes": ["With divalent europium this gap depends on the code: VASP's is usually about 0.3 eV narrower than our DFT code's.", "Real 4f levels can lie within the gap, and absorb light below it.", "HSE06 with spin–orbit coupling isn't set up here for magnets.", "The remaining notes are on the crystal's structure and ground state.", "Sm is calculated as trivalent, with its 4f electrons held in the core, so their moment and levels are left out. Its PAW file is pslibrary's, regenerated with an added f projector that was set by agreement with VASP.", "r²SCAN can make the volume of a compound of divalent Eu 5% too small.", "r²SCAN can choose the wrong magnetic order in a metal."], "caution": "The crystal's structure or ground state is in some doubt; see the notes after the results.", "values": {"band_gap_eV": 0.81, "gap_type": "direct", "valence_top_at": "Γ", "conduction_bottom_at": "Γ", "least_direct_gap_eV": 0.81, "band_gap_with_spin_orbit_eV": null}, "structure": {"cell": {"a": 11.442, "b": 3.456, "c": 11.514}, "sites": [["Li", "4c", 0.152, 0.25, 0.09], ["Sm", "4c", 0.3604, 0.25, 0.7958], ["Eu", "4c", 0.1354, 0.25, 0.575], ["Eu", "4c", 0.4015, 0.25, 0.3841], ["O", "4c", 0.0232, 0.25, 0.374], ["O", "4c", 0.2424, 0.25, 0.9566], ["O", "4c", 0.2601, 0.25, 0.2177], ["O", "4c", 0.4391, 0.25, 0.6062]], "relaxed_in": "r²SCAN", "starting_structure": "a calculated one from the Materials Project"}, "ground_state": {"method": "r²SCAN", "program": "our DFT code", "energy_above_hull_meV_per_atom": 18, "band_gap_eV": 0.0, "magnetic_order_without_the_4f_moments_of_Sm": "ferromagnetic", "kind_of_order_is_decided_in_this_method": false}, "notes_on_the_results": {"notes": ["Both edges belong to the majority spin.", "The structure was relaxed as a metal's, since r²SCAN leaves it no gap.", "The remaining notes are on the crystal's structure and ground state.", "The magnetic order is undecided, since the lowest states are too close to rank with confidence.", "r²SCAN puts europium's filled 4f states too high, which often closes a gap, and then makes its magnetic order unreliable. In that functional the crystal's electrons nearly fill whole bands, so the real one may well be a semiconductor."]}, "run_times": {"this_property": ["Our DFT code, HSE06 single point with band energies, 3 runs (32 atoms, 32 k-points, spin-polarised): from 11 min (bands at 1 k-point) to 15 min (bands at 4 k-points) on 32 vCPUs (AMD EPYC), summing to 38 min.", "Our DFT code, PBEsol+U single point, 2 runs (32 atoms, 6 k-points, spin-polarised): 25 to 42 s each on 4 vCPUs (AMD EPYC).", "Our DFT code, PBEsol+U search for the lowest filling of the orbitals (32 atoms, 6 k-points, spin-polarised, light settings): 86 s on 4 vCPUs (AMD EPYC).", "Together these used 20 vCPU-hours."]}}